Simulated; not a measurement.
{"material": "amorphous Ge₁₃Se₅₅Te₃₂", "nominal_atomic_percent": {"Ge": 13.0, "Se": 55.0, "Te": 32.0}, "how_its_cells_were_made": "A learned potential (a NEP) cooled 6 melts of about 100 atoms (starting temperature 1200 K) at 0.7 K/ps, under 0.3 GPa, and another, PET-MAD, annealed them. VASP, in r²SCAN+rVV10 without spin, then relaxed each glass's atoms and volume at 0 K. The melts were cooled under a load, which was chosen to bring six trial glasses near their measured densities. So fast a quench leaves more disorder than a real glass has, and the composition may really crystallise or unmix.", "cell": "Number 4 of 6. One cell's values scatter about the glass's.", "atoms_in_the_cell": {"Ge": 13, "Se": 55, "Te": 32}, "structure": {"method": "A learned potential's quench, last relaxed in r²SCAN+rVV10 by our DFT code.", "cubic_cell_side_angstrom": 14.841, "positions_angstrom": {"Ge": [[1.96, 11.23, 12.34], [11.83, 3.05, 3.83], [5.32, 7.36, 0.5], [7.81, 13.15, 0.78], [1.84, 8.03, 14.13], [2.48, 5.13, 0.96], [8.62, 14.3, 11.94], [7.2, 4.41, 8.31], [1.32, 6.8, 6.92], [9.24, 6.65, 8.37], [1.11, 9.42, 9.25], [8.84, 2.33, 3.93], [6.95, 10.14, 2.34]], "Se": [[13.64, 12.89, 6.08], [9.75, 4.48, 12.99], [7.49, 7.27, 14.42], [5.73, 8.7, 6.4], [14.03, 10.56, 10.07], [11.44, 1.02, 10.62], [6.89, 6.73, 8.75], [2.92, 9.69, 10.79], [0.54, 6.48, 12.94], [0.37, 7.19, 9.07], [13.79, 3.59, 8.89], [8.77, 13.04, 2.88], [9.14, 9.19, 2.57], [2.16, 2.7, 10.53], [9.57, 4.31, 8.65], [1.84, 3.42, 2.5], [9.45, 14.08, 14.16], [3.5, 12.7, 13.32], [9.11, 1.58, 10.94], [0.67, 10.09, 14.01], [7.73, 1.47, 5.84], [9.62, 12.62, 10.57], [9.62, 7.61, 6.17], [4.12, 8.11, 13.43], [13.33, 2.0, 5.35], [3.66, 3.53, 4.06], [5.89, 14.57, 0.49], [11.15, 10.44, 8.38], [1.88, 4.56, 13.53], [4.84, 5.12, 1.17], [10.63, 1.15, 2.91], [6.69, 13.48, 7.75], [14.29, 1.89, 0.67], [12.57, 10.03, 4.01], [6.65, 11.71, 4.12], [1.64, 7.28, 1.55], [7.25, 3.07, 2.31], [2.83, 0.78, 11.83], [2.22, 10.19, 7.29], [5.59, 3.24, 9.58], [3.46, 5.86, 7.43], [4.75, 10.53, 5.27], [1.26, 8.79, 5.66], [6.88, 11.04, 0.15], [13.16, 4.51, 2.45], [12.33, 13.31, 1.2], [9.99, 4.27, 4.68], [10.24, 8.09, 9.99], [5.08, 8.67, 2.48], [14.21, 10.21, 2.33], [5.92, 4.35, 11.64], [0.05, 5.18, 5.81], [1.59, 0.38, 5.02], [10.3, 14.4, 7.14], [6.23, 14.11, 11.72]], "Te": [[13.05, 2.86, 11.32], [6.28, 2.42, 13.25], [3.62, 1.93, 13.97], [12.08, 1.67, 7.58], [6.53, 3.84, 5.83], [11.13, 6.58, 13.52], [12.69, 6.5, 6.0], [2.64, 13.83, 8.84], [11.73, 12.38, 4.45], [3.79, 13.87, 4.78], [9.2, 10.82, 12.3], [0.82, 1.37, 8.79], [1.61, 13.77, 0.09], [12.96, 12.78, 13.57], [5.58, 1.14, 2.55], [0.36, 12.7, 10.84], [2.35, 2.6, 6.12], [0.96, 11.69, 3.76], [5.6, 11.4, 8.57], [12.09, 12.95, 8.13], [4.69, 6.58, 5.32], [12.21, 1.56, 14.13], [10.04, 3.06, 0.21], [8.68, 6.81, 1.78], [4.65, 0.27, 7.29], [12.2, 6.82, 11.03], [14.31, 14.5, 2.21], [11.86, 10.36, 13.15], [8.99, 9.91, 7.08], [12.29, 6.75, 3.25], [2.94, 12.18, 1.96], [6.03, 11.62, 11.37]]}}, "density": {"method": "The volume that VASP's r²SCAN+rVV10 gave after the learned potential's quench.", "known_error": "It was about 4% under the measured density in 32 chalcogenide glasses and films.", "g_per_cm3": 4.76}, "thermal_conductivity": {"method": "Calculated by the harmonic theory of Allen and Feldman, in r²SCAN+rVV10 without spin, by our plane-wave PAW DFT code. That relaxed the cell's atoms again at its volume, to 0.003 eV/Å, and found its force constants by perturbation theory, at 300 eV and Γ. They were interpolated to 4×4×4 wavevectors, with the long-ranged forces of the Born charges. A mode's diffusivity sums its couplings to the others by the heat flux, and we gave that sum's delta function a Gaussian's standard deviation of 0.32 meV, which is four spacings of the lower half of the modes. The modes have Bose–Einstein statistics, and the structure is frozen at every temperature. Anharmonicity, the long free paths of sound waves, any electrons' heat and a film's interfaces are left out.", "known_error": "It usually reads low, and it failed its check on changes. For about 35 chalcogenide glasses and films at room temperature, it gave a median of about 0.75 of the measured value, and 0.6 to 1.15 for eight in ten. Most bulk selenides read about 0.7, as did Ge₂Sb₂Te₅, the best-measured film, while one laboratory's films and two Te-rich glasses mostly read high. It followed the changes among bulk Ge–Ga–Se glasses, but among like tellurides it did worse than assuming none. Other temperatures are unchecked, and many such glasses soften or crystallise below 600 K.", "at_300_k_w_per_m_k": 0.129, "along_x_y_and_z_at_300_k_w_per_m_k": [0.121, 0.124, 0.14], "by_temperature_w_per_m_k": {"100 K": 0.121, "150 K": 0.125, "200 K": 0.127, "250 K": 0.128, "300 K": 0.129, "400 K": 0.129, "500 K": 0.129, "600 K": 0.129}}, "dielectric_response": {"method": "Perturbation theory in r²SCAN+rVV10 by our DFT code, on one shifted k-point, with the ions' part from the harmonic modes at Γ. One soft mode can dominate that part in a cell.", "known_error": "These weren't checked against measurements, and defect levels in a quenched cell's gap can inflate them. In 99 chalcogenide cells the electronic constant was a median 6% above that of a method in VASP, and the static one 9%. In this cell, the program warned that the k-points may be too few for this response.", "electronic_dielectric_constant": 9.76, "static_dielectric_constant": 16.7, "mean_born_charges_e": {"Ge": 2.54, "Se": -0.97, "Te": 0.64}}, "run_times": ["r²SCAN+rVV10 relaxation, perturbation theory with a field and Allen–Feldman sums in our DFT code (100 atoms): 2,960 s on 16 vCPUs (AMD EPYC)."]}